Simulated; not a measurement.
{"molecule": "Ru(CO)(N2)", "what": "The cross section and rate for the ionisation of carbonyl(dinitrogen)ruthenium by electrons, with its polarisability, in the gas", "formula": "CN2ORu", "ligands": {"CO": "carbonyl", "N2": "dinitrogen"}, "about": "Each species is calculated as one molecule in vacuum, in its lowest form found. Molecules are chosen to fill series, and some have never been made.", "series": ["The ions of M(CO)(N2), in the gas", "The ions of Ru(CO)L (L neutral), in the gas", "The ions of Ru(CO)ₙ(N2), in the gas"], "method": {"structure": "The lowest form found of the neutral, a triplet, from starts that the learned potential OrbMol-v2 proposed. It was relaxed in ωB97X-D3(BJ), in PySCF.", "cross_section": "The binary-encounter-Bethe (BEB) model of Kim and Rudd (Phys. Rev. A 50, 3954), a formula with no fitted constant, on the binding and kinetic energies of Hartree–Fock orbitals from PySCF 2.15.1. Those are in def2-TZVP. The level with the largest share (100%) of the orbital that ωB97X-D3(BJ)'s ion lacks is moved to ωB97M-V's vertical ionisation energy, as is any that lies above that, and the others keep Hartree–Fock's energies, which are often too deep. The rates depend strongly on those levels, so they're rougher than the peak. It's the total over all the ions that a collision gives, but leaves out excitation followed by autoionisation. Orbitals of like energies are listed together. Atoms beyond Ne have that basis uncontracted, and SBKJC core potentials, after Huo and Kim (Chem. Phys. Lett. 319, 576). Ionisation from those cores is left out.", "on_G₀W₀'s_levels": "The same sum, on ωB97X-D3(BJ)'s orbitals in that basis, with their binding energies from PySCF's G₀W₀ (density-fitted, by analytic continuation), and with no level moved. Each estimates a band of the photoelectron spectrum, without spin–orbit coupling, though beyond about 20 eV a real band often breaks up into satellites. Levels that DFT puts deeper than 40 eV only keep DFT's energies, and are marked so. A level's make-up is Löwdin's, in the free atoms' orbitals. Each spin has levels of its own, which only roughly stand for the ion's multiplets.", "dipole_and_polarisability": "ωB97M-V without its VV10 term, in PySCF, with all electrons in x2c-TZVPPall and diffuse functions. The polarisability is the electronic part alone, from the dipole in small static fields."}, "checks_against_measurements": ["On 1 measured peak cross section of a transition metal's compound, BEB on Hartree–Fock's levels is off by 0.30 Å² (2.0%), but that is too few to judge. BEB on G₀W₀'s levels is off by 9.7%.", "The rates, and the cross sections away from the peak, aren't checked.", "On 23 measured first photoelectron bands of transition metals' compounds (mostly closed shells), G₀W₀ is off by a mean of 0.25 eV (2.6%) and at most 0.7 eV, which passes the limit of 5% that was set beforehand. Their deeper levels aren't checked.", "On 16 measured polarisabilities (of hydrides, halides, three metallocenes and OsO4), ωB97M-V is off by a mean of 0.31 Å³ (3.6%), which passes the limit of 6% that was set beforehand, as do its trends. It had no case like this one, so this counts as unchecked."], "vertical_ionisation_energy_eV": {"ωB97M-V": 7.48, "PBE0-D3(BJ)": 7.63, "r²SCAN-D4": 7.84, "B2GP-PLYP-D3(BJ)": 7.68, "CCSD(T)": 7.45}, "Hartree–Fock_orbitals_[binding_eV,kinetic_eV,electrons]": [[7.9, 42.1, 1], [8.5, 58.4, 2], [8.7, 65.7, 1, "moved to the ionisation energy"], [9.9, 63.5, 3], [10.8, 66.6, 1], [16.3, 52.3, 4], [16.7, 52.9, 2], [17.9, 44.2, 4], [18.8, 56.3, 2], [21.0, 69.3, 2], [23.2, 60.9, 2], [40.0, 77.3, 2], [41.0, 69.5, 2], [56.2, 59.7, 3], [59.8, 59.2, 3], [83.8, 37.0, 1], [86.7, 36.8, 1], [308.6, 436.2, 2], [427.7, 602.1, 4], [561.0, 794.4, 2]], "BEB_cross_section_Å²": {"8 eV": 0.0454, "10 eV": 0.607, "12 eV": 1.5, "15 eV": 2.71, "20 eV": 4.65, "30 eV": 7.92, "50 eV": 10.7, "70 eV": 11.6, "100 eV": 11.6, "200 eV": 9.64, "500 eV": 5.92, "1000 eV": 3.65}, "its_peak": {"eV": 83, "Å²": 11.7}, "BEB_rate_coefficient_for_Maxwellian_electrons_m³_per_s": {"kT = 2 eV": {"value": 7.4e-16, "with_the_methods'_highest_and_lowest_ionisation_energies": [7e-16, 7.4e-16]}, "kT = 3 eV": {"value": 4.2e-15, "with_the_methods'_highest_and_lowest_ionisation_energies": [4e-15, 4.2e-15]}, "kT = 5 eV": {"value": 2e-14, "with_the_methods'_highest_and_lowest_ionisation_energies": [2e-14, 2e-14]}, "kT = 10 eV": {"value": 8.7e-14, "with_the_methods'_highest_and_lowest_ionisation_energies": [8.5e-14, 8.7e-14]}}, "on_G₀W₀'s_levels": {"G₀W₀_levels_[binding_eV,kinetic_eV,electrons,make-up]": [[7.2, 64.5, 1, "100% Ru 4d"], [7.6, 43.5, 1, "52% Ru 4d, 38% Ru 5s"], [8.0, 59.8, 2, "80% Ru 4d"], [8.2, 64.9, 1, "100% Ru 4d"], [8.8, 63.4, 3, "89% Ru 4d"], [14.3, 54.9, 2, "26% C 2s, 22% C 2p"], [15.0, 52.9, 4, "66% O 2p, 30% C 2p"], [16.3, 57.1, 2, "52% N 2p, 28% N 2s"], [16.9, 46.2, 4, "95% N 2p"], [18.2, 69.2, 2, "48% O 2p, 20% C 2s"], [20.1, 61.0, 2, "45% N 2s, 42% N 2p"], [33.9, 78.5, 2, "58% O 2s"], [35.0, 70.7, 2, "68% N 2s, 28% N 2p"], [50.9, 60.1, 3, "99% Ru 4p", "DFT's"], [52.5, 59.9, 3, "99% Ru 4p", "DFT's"], [75.1, 37.3, 2, "97% Ru 4s", "DFT's"], [282.1, 435.4, 2, "99% C 1s", "DFT's"], [395.8, 601.2, 4, "100% N 1s", "DFT's"], [524.5, 793.7, 2, "100% O 1s", "DFT's"]], "BEB_cross_section_Å²": {"8 eV": 0.116, "10 eV": 1.14, "12 eV": 2.25, "15 eV": 3.66, "20 eV": 6.18, "30 eV": 9.88, "50 eV": 12.9, "70 eV": 13.7, "100 eV": 13.5, "200 eV": 11.1, "500 eV": 6.75, "1000 eV": 4.15}, "its_peak": {"eV": 79, "Å²": 13.7}, "BEB_rate_coefficient_for_Maxwellian_electrons_m³_per_s": {"kT = 2 eV": 1.2e-15, "kT = 3 eV": 6.1e-15, "kT = 5 eV": 2.7e-14, "kT = 10 eV": 1.1e-13}, "agreement": "Its first level, at 7.18 eV, is 4% below ωB97M-V's vertical ionisation energy without its spin–orbit shift. Its peak is 18% above that on Hartree–Fock's levels, and its rate at kT = 3 eV is 46% above theirs."}, "in_ωB97M-V": {"dipole_moment_D": 2.36, "mean_polarisability_Å³": 11.6}, "atoms_in_ωB97X-D3(BJ)_Å": "Ru 0.000 0.000 0.000; C 1.760 -0.150 0.640; O 2.834 -0.241 1.031; N -1.919 0.163 -0.697; N -2.947 0.250 -1.071", "run_times": ["ωB97X-D3(BJ) relaxations of a neutral species, with its vibrations, and its single points in four functionals and with spin–orbit coupling, and its ions at that structure, its Hartree–Fock orbitals and its dipole in small fields, in PySCF (5 atoms): 991 s on 4 vCPUs (Intel Xeon).", "ωB97X-D3(BJ) single points of a neutral and its cation, with the neutral's Hartree–Fock orbitals and G0W0 levels, in PySCF (5 atoms): 74 s on 4 vCPUs (AMD EPYC)."]}